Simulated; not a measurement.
{"material": "amorphous In₆₇Ga₃₃ oxide", "nominal_atomic_percent": {"Ga": 13.2, "In": 26.8, "O": 60.0}, "how_its_cells_were_made": "The learned potential PET-MAD-S 1.6 cooled 6 melts of about 100 atoms (starting temperature 3300 to 3800 K) at 72 to 250 K/ps, with its pressure corrected to DFT's, to 45% of their starting temperature, and then to 300 K in a few ps. VASP, in r²SCAN+rVV10 without spin, then relaxed each glass's atoms and volume at 0 K. Springs kept the hot anions from pairing. So fast a quench leaves more disorder than a real glass has, and the composition may really crystallise or unmix.", "cell": "Number 5 of 6. One cell's values scatter about the glass's.", "atoms_in_the_cell": {"Ga": 13, "In": 27, "O": 60}, "structure": {"method": "A learned potential's quench, last relaxed in r²SCAN+rVV10 by our DFT code.", "cubic_cell_side_angstrom": 10.847, "positions_angstrom": {"Ga": [[7.27, 0.62, 4.14], [9.78, 5.19, 9.66], [7.64, 10.8, 8.86], [0.84, 4.83, 7.46], [5.81, 8.71, 5.38], [4.92, 8.59, 8.63], [1.58, 0.89, 1.45], [3.41, 7.17, 3.75], [0.79, 2.05, 8.62], [8.95, 8.89, 3.28], [1.44, 3.86, 0.74], [5.67, 0.56, 6.86], [10.42, 10.25, 10.09]], "In": [[0.39, 1.13, 4.5], [3.58, 6.36, 6.97], [4.08, 0.28, 10.09], [6.36, 1.57, 1.03], [3.71, 6.74, 0.58], [9.44, 2.4, 0.16], [10.01, 6.38, 1.51], [4.58, 10.05, 2.34], [6.54, 6.61, 3.01], [1.32, 8.85, 1.8], [0.96, 7.62, 5.36], [1.65, 7.69, 9.29], [7.01, 8.54, 0.31], [6.77, 4.96, 0.3], [9.03, 8.0, 8.75], [3.69, 3.79, 9.41], [4.04, 3.92, 2.6], [2.42, 10.05, 7.08], [9.0, 2.61, 6.4], [8.84, 6.24, 5.33], [9.61, 9.94, 6.09], [8.53, 3.74, 3.18], [0.86, 4.43, 4.26], [3.31, 2.26, 6.14], [6.07, 3.76, 5.54], [6.71, 5.96, 7.92], [6.72, 2.81, 8.72]], "O": [[0.88, 9.78, 5.69], [8.03, 5.46, 1.86], [0.06, 9.0, 8.84], [5.97, 0.63, 2.87], [5.86, 6.82, 0.79], [5.75, 4.66, 9.32], [7.38, 8.51, 2.37], [5.68, 10.23, 0.45], [4.59, 8.62, 3.98], [5.79, 3.54, 1.54], [1.43, 7.14, 0.45], [3.25, 4.69, 0.41], [10.58, 3.41, 7.88], [10.09, 8.43, 1.92], [7.37, 5.01, 4.38], [3.78, 6.99, 9.23], [0.43, 2.27, 1.28], [1.8, 2.96, 9.93], [8.38, 3.98, 9.92], [9.73, 8.12, 4.88], [5.36, 5.51, 6.49], [1.98, 4.13, 2.54], [10.07, 5.55, 3.45], [7.11, 7.56, 4.85], [1.68, 7.68, 3.42], [3.96, 0.2, 6.09], [10.6, 4.63, 0.43], [3.43, 8.61, 1.47], [2.02, 7.83, 7.19], [4.4, 3.17, 4.48], [2.68, 4.46, 7.6], [0.34, 6.0, 8.79], [1.01, 10.33, 0.33], [3.41, 0.81, 1.23], [4.93, 2.15, 9.93], [8.94, 10.59, 4.03], [8.65, 6.46, 7.43], [7.57, 1.4, 10.15], [7.59, 3.99, 7.11], [10.27, 1.14, 9.49], [7.49, 2.3, 4.78], [8.29, 2.19, 1.84], [1.62, 2.69, 5.17], [8.94, 6.72, 10.41], [2.18, 1.21, 7.83], [8.33, 9.54, 7.59], [1.27, 0.01, 3.02], [5.74, 10.43, 8.53], [3.25, 9.56, 9.04], [0.14, 5.62, 5.93], [8.59, 9.72, 10.23], [6.53, 10.41, 5.51], [10.04, 2.99, 4.43], [4.48, 6.0, 2.82], [7.52, 1.25, 7.49], [5.17, 2.42, 7.11], [2.69, 6.1, 5.09], [6.58, 7.81, 9.12], [4.8, 8.22, 6.83], [10.27, 1.01, 6.37]]}}, "density": {"method": "The volume that VASP's r²SCAN+rVV10 gave after the learned potential's quench.", "known_error": "It was 4% from the measured density (root mean square) in 45 oxide glasses and dense films.", "g_per_cm3": 6.46}, "thermal_conductivity": {"method": "Calculated by the harmonic theory of Allen and Feldman, in r²SCAN+rVV10 without spin, by our plane-wave PAW DFT code. That relaxed the cell's atoms again at its volume, to 0.003 eV/Å, and found its force constants by perturbation theory, at 500 eV and Γ. They were interpolated to 4×4×4 wavevectors, with the long-ranged forces of the Born charges. A mode's diffusivity sums its couplings to the others by the heat flux, and we gave that sum's delta function a Gaussian's standard deviation of 1 meV, which is four spacings of the lower half of the modes. The modes have Bose–Einstein statistics, and the structure is frozen at every temperature. Anharmonicity, the long free paths of sound waves, any electrons' heat and a film's interfaces are left out.", "known_error": "It usually reads low, and it failed its check on films. For about 55 bulk oxide glasses at room temperature, it gave a median 0.8 of the measured value, and 0.65 to 1.1 for eight in ten. About a quarter of those were measured as diffusivities, which we multiplied by our own heat capacities. For 19 oxide and nitride films the median was 0.8 too, but that range was 0.5 to 1.6, and it predicted the changes between one laboratory's films no better than assuming none. In–Zn and In–Ga–Zn oxides read 0.45 to 0.75, and no oxide of Hf or Zr could be checked. Other temperatures are nearly unchecked, and the cold values can be much lower still, as Si₃N₄'s was at 100 K.", "at_300_k_w_per_m_k": 0.772, "along_x_y_and_z_at_300_k_w_per_m_k": [0.813, 0.76, 0.742], "by_temperature_w_per_m_k": {"100 K": 0.438, "150 K": 0.571, "200 K": 0.664, "250 K": 0.727, "300 K": 0.772, "400 K": 0.825, "500 K": 0.854, "600 K": 0.871}}, "dielectric_response": {"method": "Perturbation theory in r²SCAN+rVV10 by our DFT code, on a shifted 2×2×2 mesh, with the ions' part from the harmonic modes at Γ. One soft mode can dominate that part in a cell.", "known_error": "These weren't themselves checked against measurements. In 356 oxide cells both constants were a median 2% above those of a method in VASP, whose static constant erred by about 25% against measured oxides. That one was 1.6 to 1.8 times too high for five of nine films with much La or Zr, and only 0.4 to 0.6 of the four highest measured constants, those of Nb₂O₅, SrTa₂O₆, LaLuO₃ and a bismuth borate.", "electronic_dielectric_constant": 4.28, "static_dielectric_constant": 16.2, "mean_born_charges_e": {"Ga": 2.94, "In": 3.27, "O": -2.11}}, "notes_on_the_results": {"remarks": ["1 of the 6 melts showed Bragg peaks at first, and ended amorphous only when cooled again, faster."]}, "run_times": ["r²SCAN+rVV10 relaxation, perturbation theory with a field and Allen–Feldman sums in our DFT code (100 atoms): 655 s on 16 vCPUs (AMD EPYC)."]}